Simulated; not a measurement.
{"formula": "Mg4PdPtSi2", "space_group": "P-6m2", "property": "orbital make-up of the electronic states", "method": {"name": "r²SCAN, with Löwdin's projections of the states", "program": "our DFT code", "known_error": "In our tests on 61 crystals, our DFT code and VASP agreed within 0.05 eV on a centre and 1 point on a share nine times in ten, but another choice of orbitals often changes a share by 10 to 60% of itself, and typically moves a centre by 0.1 eV, or by 0.3 for an early metal's d and 0.7 for a metal's p."}, "notes": ["Our DFT code projects the states on free atoms' orbitals, made orthogonal by Löwdin's method, and our own script averages over energy, so counts and shares are approximate.", "A shell's centre is the mean energy of the middle 80% of its filled states, over all its element's atoms, and its marks are the means around their 10% and 90% points. Its count includes its share of the bonds, so a formally empty shell has one too.", "Energies are from the Fermi level, and states are counted down to −12 eV, or −17 for Si 3p. A shell may have gaps between its marks, so its centre is a mean and needn't be a level. Weight in a distant band can pull a mark far out, and the centre too.", "Densities of states are of both spins, and are converged to about 5%, except beside narrow peaks and in dips. Those at the Fermi level are averaged over about 0.1 eV, so beside a steep edge they take in its tail.", "These states are calculated without spin–orbit coupling, which would split Pt 5d."], "caution": "Some of these results are doubtful; see the notes after them.", "structure": {"cell": {"a": 4.279, "c": 8.559}, "sites": [["Mg", "2g", 0, 0, 0.3354], ["Mg", "2h", "1/3", "2/3", 0.1648], ["Pd", "1a", 0, 0, 0], ["Pt", "1d", "1/3", "2/3", 0.5], ["Si", "1e", "2/3", "1/3", 0], ["Si", "1f", "2/3", "1/3", 0.5]], "relaxed_in": "r²SCAN", "starting_structure": "a calculated one from the Open Quantum Materials Database"}, "values": {"filled_shells": {"Pd 4d": {"electrons_per_atom": 9.4, "centre_eV": -4.6, "lower_mark_eV": -5.9, "upper_mark_eV": -3.0}, "Pt 5d": {"electrons_per_atom": 9.2, "centre_eV": -4.85, "lower_mark_eV": -6.3, "upper_mark_eV": -3.0}, "Si 3p": {"electrons_per_atom": 3.7, "centre_eV": -3.87, "lower_mark_eV": -6.7, "upper_mark_eV": -1.1}}, "states_at_the_fermi_level_per_eV_per_atom": 0.25, "mean_states_per_eV_per_atom_in_ranges_from_the_fermi_level": {"−1.5 to 0 eV": 0.2, "−0.3 to 0 eV": 0.19, "0 to 0.3 eV": 0.31, "0 to 1.5 eV": 0.27}, "shares_at_the_fermi_level_percent": {"Si 3p": 45, "Pd 4d": 8, "Pt 5d": 8, "the rest": 40}, "states_at_the_fermi_level_per_eV_per_atom_of_its_element": {"Pd 4d": 0.15, "Pt 5d": 0.15, "Si 3p": 0.44}}, "ground_state": {"method": "r²SCAN", "program": "our DFT code", "energy_above_hull_meV_per_atom": 21, "magnetic_order": "none"}, "notes_on_the_results": {"notes": ["Within 1.5 eV of the Fermi level the density of states, per eV and atom and averaged over about 0.1 eV, is highest (0.39) at the upper end of that range. Within 1.5 eV of the Fermi level it is lowest (0.14) at −0.75 eV.", "The rest of the states lies in shells that aren't named, such as most elements' outer s, or in no orbital, as between the atoms. At the Fermi level it is so large that the named shells are a poor description. Most metals' empty p shells aren't projected on, so their neighbours' counts and shares take in part of that weight."]}, "run_times": {"this_property": ["Our DFT code, r²SCAN single point with density of states (8 atoms, 400 k-points, 2,592-point k-mesh for the density of states): 43 s on 4 vCPUs (AMD EPYC)."]}}